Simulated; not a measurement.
{"formula": "Ti2Ga", "space_group": "P6_3/mmc", "property": "plasma frequency and Fermi velocity", "method": {"name": "r²SCAN", "program": "The DFT code and BoltzTraP2 26.3.1", "known_error": "In our tests on 28 metals, its plasma frequencies missed the measured ones by 13% in the median and were mostly too high, most of all in the magnets Fe and FeSn, at 1.7 and 2.6 times the measured."}, "notes": ["BoltzTraP2 interpolated the bands from 231 irreducible k-points. The sums over the Fermi surface are at 300 K, without spin–orbit coupling. The plasma frequency is Drude's, unscreened. All electrons are taken to have one mean free path λ, which isn't calculated. Correlations that make electrons heavier are left out.", "These are the figures of the magnetic order that is given, and can change much with that order.", "The remaining notes are on the crystal's structure and ground state.", "r²SCAN can give a metal moments that are too large, or that the real one lacks, and can choose the wrong order."], "caution": "The crystal's structure or ground state is in some doubt; see the notes after the results.", "values": {"plasma_frequency_eV": 2.36, "rms_fermi_velocity_1e5_m_per_s": 2.22, "resistivity_times_mean_free_path_1e-16_ohm_m2": 21.7, "lowest_plasma_frequency_eV": 1.77, "highest_plasma_frequency_eV": 3.22, "resistivity_times_mean_free_path_along_best_axis_1e-16_ohm_m2": 12.6, "resistivity_times_mean_free_path_along_worst_axis_1e-16_ohm_m2": 33.8, "spin_polarisation_of_current_percent": -10}, "structure": {"cell": {"a": 4.519, "c": 5.467}, "sites": [["Ti", "2a", 0, 0, 0], ["Ti", "2c", "1/3", "2/3", 0.25], ["Ga", "2d", "1/3", "2/3", 0.75]], "relaxed_in": "r²SCAN", "starting_structure": "a measured one from the Crystallography Open Database"}, "ground_state": {"method": "r²SCAN", "program": "dft", "energy_above_hull_meV_per_atom": 0, "magnetic_order": "ferromagnetic"}, "notes_on_the_results": {"notes": ["The plasma frequency is 1.77 eV in the ab plane and 3.22 along c, with a root mean square of 2.36.", "The resistivity times λ is 33.8 × 10⁻¹⁶ Ω m² in the ab plane and 12.6 along c, with a harmonic mean of 21.7.", "The mean plasma frequency is 1.58 eV for the majority spin and 1.75 eV for the minority spin, which add in squares. In these sums the two spins have 0.44 and 0.25 states per eV and atom, with root-mean-square velocities of 1.87 and 2.73 × 10⁵ m/s. With one relaxation time, the current's spin polarisation is 10%, in favour of the minority spin.", "The remaining notes are on the crystal's structure and ground state.", "In its magnetic order, a distortion shifts atoms by up to 0.06 Å, which is averaged out in the structure that is given."]}, "run_times": {"this_property": ["r²SCAN single point with band energies, 3 runs (6 atoms, 972 k-points, spin-polarised): from 15 s (bands at 320 k-points) to 22 s (bands at 231 k-points) on 16 vCPUs, summing to 57 s.", "BoltzTraP2, band interpolation and Boltzmann transport, 2 runs (6 atoms): 5 s (9 bands, 102 irreducible k-points) and 5 s (10 bands, 231 irreducible k-points) on 4 vCPUs (AMD EPYC).", "Together these used 16 vCPU-minutes."]}}